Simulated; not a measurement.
{"formula": "Zn2PdF6", "space_group": "P-31m", "property": "magnetic ground state among collinear orders", "method": {"name": "r²SCAN", "program": "dft", "known_error": "On insulators without a U in our tests, it told rightly whether a magnet has a net moment or is an antiferromagnet in 124 of 135, missed measured ordered moments by 0.4 μB on average, and gave an order to 9 of 22 that really have none. Its competing phases and elements may have used one too. Put on one zero, their energies agreed within 0.13 meV per atom in nine of ten, but about one magnetic run in fifty ended in another state."}, "notes": ["The moments are spins alone, and a site's is that within a sphere whose radius is about 0.4 of its atom's shortest bond."], "caution": "Some of these results are doubtful; see the notes after them.", "structure": {"cell": {"a": 5.255, "c": 4.594}, "sites": [["Zn", "2c", "1/3", "2/3", 0], ["Pd", "1b", 0, 0, 0.5], ["F", "6k", 0.3473, 0, 0.234]], "relaxed_in": "r²SCAN", "starting_structure": "a calculated one from the Alexandria database"}, "values": {"magnetic_order": "antiferromagnetic", "kind_of_order_is_decided_in_this_method": true, "net_moment_μB_per_formula_unit": 0.0, "site_moments_μB": {"Pd": [1.45, -1.45], "F": [0.06, -0.06]}, "list_of_orders": [{"order": "the ground state's order (spins opposed in all of the Pd–Pd pairs at 4.59 Å and none at 5.26 Å)", "energy_meV_per_magnetic_atom": -7.2}, {"order": "spins opposed in half of the Pd–Pd pairs at 4.59 Å and 2/3 at 5.26 Å", "energy_meV_per_magnetic_atom": -6.5}, {"order": "spins opposed in none of the Pd–Pd pairs at 4.59 Å and 2/3 at 5.26 Å", "energy_meV_per_magnetic_atom": -5.3}, {"order": "spins opposed in all of the Pd–Pd pairs at 4.59 Å and 2/3 at 5.26 Å", "energy_meV_per_magnetic_atom": -2.7}, {"order": "parallel spins", "energy_meV_per_magnetic_atom": 0}]}, "ground_state": {"method": "r²SCAN", "program": "dft", "energy_above_hull_meV_per_atom": 23}, "notes_on_the_results": {"notes": ["By their coarse meshes of k-points, the list's energies can be several meV off.", "Spins are opposed in all of the Pd–Pd pairs at 4.59 Å and in none at 5.26 Å. The spins form alternating (001) layers, 4.6 Å apart.", "This is the lowest state found from six collinear starts. The list's distances and energies, per Pd, are from rougher runs with fewer k-points, on the structure relaxed from parallel spins. With the full k-points, and relaxed only where that promised a gain, this state lies 7.2 meV per Pd below parallel spins. Relaxing this order promised next to no gain, so its structure is the one to which the parallel start relaxed. The list leaves out the state without moments, which lies at +1128.", "Without a U, the gap in r²SCAN of a compound with moments on an open d shell can be several times too narrow."]}}